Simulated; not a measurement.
{"series": "Wet etching by water, with 3 further water molecules: M(OH)₂(H₂O)–NHM(OH)₂(H₂O)", "what_changes": "the element M", "about": "These values are gathered from the members' own records, and the series may have further members that aren't given here. A pair of members is compared in the methods that have both. The methods disagree on it if two put it in opposite orders, each by more than any stated margin, and it's otherwise too close to tell if one is within that margin. Signs are counted likewise. A percentage is null where the mean size is within the margin. Agreement between methods doesn't show that they're right.", "quantities": [{"quantity": "the free-energy barrier at 25 °C, in kJ/mol, as the largest rise from the separate reactants, their complex or an intermediate", "methods_and_checks": ["Each cluster is a free molecule, whose name gives the bond that breaks after a dash, or as atoms 1 and 2 of its SMILES, and one step's rate isn't a film's etch rate. The functionals' values are def2-TZVPD single points by PySCF 2.15.1, in SMD water unless another continuum is named, on B3LYP-D4's structures, which a learned potential proposed, and with B3LYP-D4's vibrations. Any CCSD(T) is Psi4 1.11's DLPNO, with MP2's correction to the basis limit and ωB97M-V's solvation. The separate reactants are the cluster alone, and the etchant with its waters, each at 1 mol/L but for water, which is pure. Every method's barrier is along the path whose top is the lowest found by ωB97M-V, though it may start from a minimum beside that path, and every method's highest free energy is on that same path, which needn't be the lowest by the other methods. These calculations missed their check against measurements. ωB97M-V's barriers are 13 kJ/mol (17%) off on average for molecules in water, and order 49 of 53 clearly different pairs rightly, but its differences are about as far off as the measured ones are large. Against films' etch rates it's 27 kJ/mol (30%) off for Si, Ge and their compounds, and 44 (54%) too low for metals' oxides. It orders only 24 of 35 clear pairs of films rightly, and wrongly makes nitride faster than silica in dilute HF, and Ge slower than Si in H₂O₂.", "A metal starts with at most four neighbours here, fewer than it has in many solids, and so may react far more easily than its film. Its levels include its uptake of water, which is taken to be fast, so they aren't like for like with a nonmetal's. It can take up only the case's own few waters, which it shares with any second metal, so it may still have too few."], "members": [{"member": "Al(OH)₂(H₂O)–NHAl(OH)₂(H₂O)", "note": "Hydrolysis. The cluster's form has NH₂(Al)(Al) and OH(Al) in place of the named form's NH(Al)(Al) and OH₂(Al), since none was found that is clearly lower by ωB97M-V.", "ωB97M-V": 56.2, "PBE0-D3(BJ)": 50.9, "r²SCAN-D4": 51.2, "LC-ωPBE-D3(BJ)": 59.1, "CCSD(T)": 59.7, "ωB97M-V in C-PCM": 49.3}, {"member": "Ga(OH)₂(H₂O)–NHGa(OH)₂(H₂O)", "note": "Hydrolysis. The cluster's form has NH₂(Ga)(Ga) and OH(Ga) in place of the named form's NH(Ga)(Ga) and OH₂(Ga), since none was found that is clearly lower by ωB97M-V.", "ωB97M-V": 60.5, "PBE0-D3(BJ)": 66.8, "r²SCAN-D4": 59.6, "LC-ωPBE-D3(BJ)": 68.6, "ωB97M-V in C-PCM": 45.4}, {"member": "In(OH)₂(H₂O)–NHIn(OH)₂(H₂O)", "note": "Hydrolysis. The cluster's form has NH₂(In)(In) and OH(In) in place of the named form's NH(In)(In) and OH₂(In), since none was found that is clearly lower by ωB97M-V.", "ωB97M-V": 56.3, "PBE0-D3(BJ)": 51.2, "r²SCAN-D4": 50.9, "LC-ωPBE-D3(BJ)": 56.9, "ωB97M-V in C-PCM": 55.2}, {"member": "Sc(OH)₂(H₂O)–NHSc(OH)₂(H₂O)", "note": "Hydrolysis. The cluster's form has NH₂(Sc)(Sc) and OH(Sc) in place of the named form's NH(Sc)(Sc) and OH₂(Sc), since none was found that is clearly lower by ωB97M-V.", "ωB97M-V": 56.9, "PBE0-D3(BJ)": 46.4, "r²SCAN-D4": 44.0, "LC-ωPBE-D3(BJ)": 52.7, "ωB97M-V in C-PCM": 59.1}], "agreement": {"margin": 4.0, "all methods": {"on_each_member's_sign": {"agree": 4, "disagree": 0}, "on_each_pair's_order": {"agree": 0, "disagree": 3, "too_close_to_tell": 3}}, "PBE0-D3(BJ) against ωB97M-V": {"on_each_member's_sign": {"agree": 4, "disagree": 0}, "on_each_pair's_order": {"agree": 2, "disagree": 0, "too_close_to_tell": 4}, "mean_difference": -3.65, "mean_absolute_difference_as_percent_of_the_mean_size": 11.8, "mean_absolute_difference_in_changes_between_members_as_percent_of_their_mean_size": null}, "r²SCAN-D4 against ωB97M-V": {"on_each_member's_sign": {"agree": 4, "disagree": 0}, "on_each_pair's_order": {"agree": 2, "disagree": 0, "too_close_to_tell": 4}, "mean_difference": -6.05, "mean_absolute_difference_as_percent_of_the_mean_size": 10.5, "mean_absolute_difference_in_changes_between_members_as_percent_of_their_mean_size": null}, "LC-ωPBE-D3(BJ) against ωB97M-V": {"on_each_member's_sign": {"agree": 4, "disagree": 0}, "on_each_pair's_order": {"agree": 2, "disagree": 0, "too_close_to_tell": 4}, "mean_difference": 1.85, "mean_absolute_difference_as_percent_of_the_mean_size": 6.9, "mean_absolute_difference_in_changes_between_members_as_percent_of_their_mean_size": null}, "ωB97M-V in C-PCM against ωB97M-V": {"on_each_member's_sign": {"agree": 4, "disagree": 0}, "on_each_pair's_order": {"agree": 0, "disagree": 1, "too_close_to_tell": 5}, "mean_difference": -5.22, "mean_absolute_difference_as_percent_of_the_mean_size": 11.0, "mean_absolute_difference_in_changes_between_members_as_percent_of_their_mean_size": null}}}, {"quantity": "the path's highest free energy above the separate reactants at 25 °C, in kJ/mol", "methods_and_checks": ["Each cluster is a free molecule, whose name gives the bond that breaks after a dash, or as atoms 1 and 2 of its SMILES, and one step's rate isn't a film's etch rate. The functionals' values are def2-TZVPD single points by PySCF 2.15.1, in SMD water unless another continuum is named, on B3LYP-D4's structures, which a learned potential proposed, and with B3LYP-D4's vibrations. Any CCSD(T) is Psi4 1.11's DLPNO, with MP2's correction to the basis limit and ωB97M-V's solvation. The separate reactants are the cluster alone, and the etchant with its waters, each at 1 mol/L but for water, which is pure. Every method's barrier is along the path whose top is the lowest found by ωB97M-V, though it may start from a minimum beside that path, and every method's highest free energy is on that same path, which needn't be the lowest by the other methods. These calculations missed their check against measurements. ωB97M-V's barriers are 13 kJ/mol (17%) off on average for molecules in water, and order 49 of 53 clearly different pairs rightly, but its differences are about as far off as the measured ones are large. Against films' etch rates it's 27 kJ/mol (30%) off for Si, Ge and their compounds, and 44 (54%) too low for metals' oxides. It orders only 24 of 35 clear pairs of films rightly, and wrongly makes nitride faster than silica in dilute HF, and Ge slower than Si in H₂O₂.", "A metal starts with at most four neighbours here, fewer than it has in many solids, and so may react far more easily than its film. Its levels include its uptake of water, which is taken to be fast, so they aren't like for like with a nonmetal's. It can take up only the case's own few waters, which it shares with any second metal, so it may still have too few."], "members": [{"member": "Al(OH)₂(H₂O)–NHAl(OH)₂(H₂O)", "ωB97M-V": 43.1, "PBE0-D3(BJ)": 39.9, "r²SCAN-D4": 32.9, "LC-ωPBE-D3(BJ)": 48.2, "CCSD(T)": 50.9, "ωB97M-V in C-PCM": 29.6}, {"member": "Ga(OH)₂(H₂O)–NHGa(OH)₂(H₂O)", "ωB97M-V": 53.2, "PBE0-D3(BJ)": 49.1, "r²SCAN-D4": 42.3, "LC-ωPBE-D3(BJ)": 57.9, "ωB97M-V in C-PCM": 40.8}, {"member": "In(OH)₂(H₂O)–NHIn(OH)₂(H₂O)", "ωB97M-V": 20.9, "PBE0-D3(BJ)": 29.7, "r²SCAN-D4": 4.8, "LC-ωPBE-D3(BJ)": 30.4, "ωB97M-V in C-PCM": 1.4}, {"member": "Sc(OH)₂(H₂O)–NHSc(OH)₂(H₂O)", "ωB97M-V": -12.3, "PBE0-D3(BJ)": -5.5, "r²SCAN-D4": -24.7, "LC-ωPBE-D3(BJ)": -6.4, "ωB97M-V in C-PCM": -30.2}], "agreement": {"margin": 4.0, "all methods": {"on_each_member's_sign": {"agree": 3, "disagree": 0, "too_close_to_tell": 1}, "on_each_pair's_order": {"agree": 6, "disagree": 0}}, "PBE0-D3(BJ) against ωB97M-V": {"on_each_member's_sign": {"agree": 4, "disagree": 0}, "on_each_pair's_order": {"agree": 6, "disagree": 0}, "mean_difference": 2.07, "mean_absolute_difference_as_percent_of_the_mean_size": 17.7, "mean_absolute_difference_in_changes_between_members_as_percent_of_their_mean_size": 22.3}, "r²SCAN-D4 against ωB97M-V": {"on_each_member's_sign": {"agree": 4, "disagree": 0}, "on_each_pair's_order": {"agree": 6, "disagree": 0}, "mean_difference": -12.4, "mean_absolute_difference_as_percent_of_the_mean_size": 38.3, "mean_absolute_difference_in_changes_between_members_as_percent_of_their_mean_size": 8.8}, "LC-ωPBE-D3(BJ) against ωB97M-V": {"on_each_member's_sign": {"agree": 4, "disagree": 0}, "on_each_pair's_order": {"agree": 6, "disagree": 0}, "mean_difference": 6.3, "mean_absolute_difference_as_percent_of_the_mean_size": 19.5, "mean_absolute_difference_in_changes_between_members_as_percent_of_their_mean_size": 7.0}, "ωB97M-V in C-PCM against ωB97M-V": {"on_each_member's_sign": {"agree": 3, "disagree": 0, "too_close_to_tell": 1}, "on_each_pair's_order": {"agree": 6, "disagree": 0}, "mean_difference": -15.8, "mean_absolute_difference_as_percent_of_the_mean_size": 48.9, "mean_absolute_difference_in_changes_between_members_as_percent_of_their_mean_size": 11.8}}}, {"quantity": "the free energy of the whole reaction with the neutral reagent, between separate molecules with no explicit water at 25 °C, in kJ/mol", "methods_and_checks": ["Each cluster is a free molecule, whose name gives the bond that breaks after a dash, or as atoms 1 and 2 of its SMILES, and one step's rate isn't a film's etch rate. The functionals' values are def2-TZVPD single points by PySCF 2.15.1, in SMD water unless another continuum is named, on B3LYP-D4's structures, which a learned potential proposed, and with B3LYP-D4's vibrations. Any CCSD(T) is Psi4 1.11's DLPNO, with MP2's correction to the basis limit and ωB97M-V's solvation. The separate reactants are the cluster alone, and the etchant with its waters, each at 1 mol/L but for water, which is pure.", "Against eight measured equilibria, ωB97M-V's net reactions are 28 kJ/mol (109%) too favourable for the four in which HF replaces a borate's OH, and 6 (47%) off on average for the rest."], "members": [{"member": "Al(OH)₂(H₂O)–NHAl(OH)₂(H₂O)", "note": "The form of [OH][Al]([OH])(<-[OH2])[NH][Al]([OH])([OH])<-[OH2] that is used has NH₂(Al)(Al) and OH(Al) in place of the named form's NH(Al)(Al) and OH₂(Al), since none was found that is clearly lower by ωB97M-V. The form of [NH2][Al]([OH])([OH])<-[OH2] that is used has NH₃(Al) and OH(Al) in place of the named form's NH₂(Al) and OH₂(Al), since none was found that is clearly lower by ωB97M-V.", "ωB97M-V": -35.7, "PBE0-D3(BJ)": -27.0, "r²SCAN-D4": -31.2, "LC-ωPBE-D3(BJ)": -30.0, "CCSD(T)": -38.2, "ωB97M-V in C-PCM": -29.7}, {"member": "Ga(OH)₂(H₂O)–NHGa(OH)₂(H₂O)", "note": "The form of [OH][Ga]([OH])(<-[OH2])[NH][Ga]([OH])([OH])<-[OH2] that is used has NH₂(Ga)(Ga) and OH(Ga) in place of the named form's NH(Ga)(Ga) and OH₂(Ga), since none was found that is clearly lower by ωB97M-V. The form of [NH2][Ga]([OH])([OH])<-[OH2] that is used has NH₃(Ga) and OH(Ga) in place of the named form's NH₂(Ga) and OH₂(Ga), since none was found that is clearly lower by ωB97M-V.", "ωB97M-V": -13.1, "PBE0-D3(BJ)": -6.6, "r²SCAN-D4": -8.3, "LC-ωPBE-D3(BJ)": -10.7, "CCSD(T)": -15.6, "ωB97M-V in C-PCM": -5.0}, {"member": "In(OH)₂(H₂O)–NHIn(OH)₂(H₂O)", "note": "The form of [OH][In]([OH])(<-[OH2])[NH][In]([OH])([OH])<-[OH2] that is used has NH₂(In)(In) and OH(In) in place of the named form's NH(In)(In) and OH₂(In), since none was found that is clearly lower by ωB97M-V. The form of [NH2][In]([OH])([OH])<-[OH2] that is used has NH₃(In) and OH(In) in place of the named form's NH₂(In) and OH₂(In), since none was found that is clearly lower by ωB97M-V.", "ωB97M-V": -6.6, "PBE0-D3(BJ)": -0.3, "r²SCAN-D4": -3.0, "LC-ωPBE-D3(BJ)": -5.6, "CCSD(T)": -7.6, "ωB97M-V in C-PCM": -0.1}, {"member": "Sc(OH)₂(H₂O)–NHSc(OH)₂(H₂O)", "note": "The form of [OH][Sc]([OH])(<-[OH2])[NH][Sc]([OH])([OH])<-[OH2] that is used has NH₂(Sc)(Sc) and OH(Sc) in place of the named form's NH(Sc)(Sc) and OH₂(Sc), since none was found that is clearly lower by ωB97M-V. The form of [NH2][Sc]([OH])([OH])<-[OH2] that is used has NH₃(Sc) and OH(Sc) in place of the named form's NH₂(Sc) and OH₂(Sc), since none was found that is clearly lower by ωB97M-V.", "ωB97M-V": -48.1, "PBE0-D3(BJ)": -40.7, "r²SCAN-D4": -45.8, "LC-ωPBE-D3(BJ)": -44.9, "CCSD(T)": -46.0, "ωB97M-V in C-PCM": -45.6}], "agreement": {"margin": 4.0, "all methods": {"on_each_member's_sign": {"agree": 3, "disagree": 0, "too_close_to_tell": 1}, "on_each_pair's_order": {"agree": 6, "disagree": 0}}, "PBE0-D3(BJ) against ωB97M-V": {"on_each_member's_sign": {"agree": 3, "disagree": 0, "too_close_to_tell": 1}, "on_each_pair's_order": {"agree": 6, "disagree": 0}, "mean_difference": 7.23, "mean_absolute_difference_as_percent_of_the_mean_size": 27.9, "mean_absolute_difference_in_changes_between_members_as_percent_of_their_mean_size": 5.5}, "r²SCAN-D4 against ωB97M-V": {"on_each_member's_sign": {"agree": 3, "disagree": 0, "too_close_to_tell": 1}, "on_each_pair's_order": {"agree": 6, "disagree": 0}, "mean_difference": 3.8, "mean_absolute_difference_as_percent_of_the_mean_size": 14.7, "mean_absolute_difference_in_changes_between_members_as_percent_of_their_mean_size": 5.7}, "LC-ωPBE-D3(BJ) against ωB97M-V": {"on_each_member's_sign": {"agree": 4, "disagree": 0}, "on_each_pair's_order": {"agree": 6, "disagree": 0}, "mean_difference": 3.08, "mean_absolute_difference_as_percent_of_the_mean_size": 11.9, "mean_absolute_difference_in_changes_between_members_as_percent_of_their_mean_size": 10.1}, "CCSD(T) against ωB97M-V": {"on_each_member's_sign": {"agree": 4, "disagree": 0}, "on_each_pair's_order": {"agree": 6, "disagree": 0}, "mean_difference": -0.975, "mean_absolute_difference_as_percent_of_the_mean_size": 7.8, "mean_absolute_difference_in_changes_between_members_as_percent_of_their_mean_size": 10.4}, "ωB97M-V in C-PCM against ωB97M-V": {"on_each_member's_sign": {"agree": 3, "disagree": 0, "too_close_to_tell": 1}, "on_each_pair's_order": {"agree": 6, "disagree": 0}, "mean_difference": 5.78, "mean_absolute_difference_as_percent_of_the_mean_size": 22.3, "mean_absolute_difference_in_changes_between_members_as_percent_of_their_mean_size": 11.8}}}]}